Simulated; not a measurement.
{"formula": "SrAg2Au10", "space_group": "Fmmm", "property": "electric field gradients and quadrupole couplings", "method": {"name": "r²SCAN", "program": "dft", "known_error": "These runs use's own PAW data, which differ from the ground state's."}, "notes": ["The gradients are for atoms at rest. Vzz is the tensor's principal value of largest size. A coupling is the size of eQVzz/h, for the isotope's tabulated quadrupole moment Q (Stone, IAEA, INDC(NDS)-0833, 2021). A site's number counts its element's sites in the structure's order.", "Spin–orbit coupling is left out, which can move the gradients at and beside Au. In our tests it moved some heavy elements' by next to nothing, and Bi's in Bi₂Se₃ by over half."], "caution": "Some of these results are doubtful; see the notes after them.", "values": {"sites": {"Sr": {"Vzz_1e21_V_per_m2": 0.35, "asymmetry": 0.95, "isotope": "87Sr", "quadrupole_coupling_size_MHz": 2.6, "highest_NQR_line_MHz": 0.4}, "Ag": {"Vzz_1e21_V_per_m2": 7.54, "asymmetry": 0.7}, "Au1": {"Vzz_1e21_V_per_m2": -16.7, "asymmetry": 0.9, "Vzz_axis": "at 42° to its shortest bond (to Au)", "isotope": "197Au", "quadrupole_coupling_size_MHz": 221, "highest_NQR_line_MHz": 124}, "Au2": {"Vzz_1e21_V_per_m2": -20.2, "asymmetry": 0.12, "Vzz_axis": "at 32° to its shortest bond (to Ag)", "isotope": "197Au", "quadrupole_coupling_size_MHz": 267, "highest_NQR_line_MHz": 134}, "Au3": {"Vzz_1e21_V_per_m2": -10.7, "asymmetry": 0.84, "Vzz_axis": "at 86° to its shortest bond (to Au)", "isotope": "197Au", "quadrupole_coupling_size_MHz": 142, "highest_NQR_line_MHz": 78.9}}}, "structure": {"cell": {"a": 5.634, "b": 13.33, "c": 13.389}, "sites": [["Sr", "4a", 0, 0, 0], ["Ag", "8e", 0.25, 0.25, 0], ["Au", "8d", 0.25, 0, 0.25], ["Au", "16m", 0, 0.1092, 0.3921], ["Au", "16m", 0, 0.1759, 0.1732]], "relaxed_in": "r²SCAN", "starting_structure": "a calculated one from the Alexandria database"}, "ground_state": {"method": "r²SCAN", "program": "dft", "energy_above_hull_meV_per_atom": 50, "magnetic_order": "none"}, "notes_on_the_results": {"notes": ["By Löwdin's projections in the DFT code, Au1's d orbitals hold 9.74 electrons, and dxy + dx²−y² − (dxz + dyz)/2 − dz² is +0.03, with z along the axis of Vzz; Au2's d orbitals hold 9.76 electrons, and dxy + dx²−y² − (dxz + dyz)/2 − dz² is +0.03, with z along the axis of Vzz; Au3's d orbitals hold 9.81 electrons, and dxy + dx²−y² − (dxz + dyz)/2 − dz² is +0.01, with z along the axis of Vzz. These counts move charge from anions to cations, so they compare only between sites with like neighbours, and to about 0.03 electron. A positive imbalance makes Vzz more positive, but uneven p orbitals, which aren't counted, often outweigh it.", "The gradient at Au1, Au2 and Au3 is less sure than the known error says. Those of linear gold(I) were 11 to 38% too small, and those of square-planar gold(III) up to 1.9 mm/s off, most of all where the measured one is near zero.", "At Sr and Ag, a coarser mesh of k-points may change the gradient by up to a quarter, or by 0.04 × 10²¹ V/m² where it is small.", "Where the asymmetry is near 1, Vzz's sign and axis say little."]}, "run_times": {"this_property": ["r²SCAN single point with electric field gradients (13 atoms, 768 k-points): 99 s on 4 vCPUs (Intel Xeon).", "r²SCAN single point with electric field gradients on a coarser k-mesh as a check (13 atoms, 360 k-points): 90 s on 4 vCPUs (Intel Xeon).", "r²SCAN single point (13 atoms, 360 k-points): 18 s on 16 vCPUs (Intel Xeon).", "Together these used 17 vCPU-minutes."]}}